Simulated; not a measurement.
{"formula": "CrCl3", "space_group": "C2/m", "property": "relaxed structure and ground state", "method": {"name": "PBE+U (U = 2.8 eV on Cr)", "program": "dft", "in_general": "The crystal is relaxed with density functional theory in a plane-wave PAW code, using PBE+U, with spin. That is PBE, a GGA functional, with Dudarev's U of 2.4 eV on V, 2.8 eV on Cr, 3.9 eV on Mn, 3.5 eV on Fe, 3.32 eV on Co, 6.2 eV on Ni, 4.38 eV on Mo and 6.2 eV on W. DFT starts from a learned potential's guess (PET-MAD or PET-OMat) where that lies near the starting structure, and from the starting structure too where the guess goes far. A few collinear magnetic orders are tried wherever a moment survives, and the relaxation keeps the starting symmetry unless such an order, or an order of the orbitals, lowers it. All this is at 0 K, for perfectly ordered crystals, without zero-point energy, spin–orbit coupling or long-range dispersion forces. Each U acts on the metal's d orbitals, made orthogonal to its neighbours' orbitals. The values are those that Wang et al. use (2021, Sci. Rep. 11, 15496), but we refitted V's, Cr's and Fe's to measured enthalpies, since theirs act on other orbitals and are too strong on these. With a U the d electrons can settle in several states. So where a magnetic ion's electrons have a choice of orbitals, or a magnet has little or no gap, the DFT code searches for the lowest state within the cell. Where its orbitals have less symmetry than the crystal, the atoms are free to follow.", "caveats": ["The reference energies of O₂, F₂, Cl₂ and each metal with a U, and most values of U, were fitted to measured formation enthalpies, which may have included this crystal's.", "An early structure has it in P3₂12. This is the accepted one at room temperature, in C2/m."]}, "structure": {"cell": {"a": 6.108, "b": 10.578, "c": 6.978, "beta": 105.23}, "sites": [["Cr", "4g", 0, 0.1667, 0], ["Cl", "4i", 0.2004, 0, 0.1998], ["Cl", "8j", 0.2396, 0.3203, 0.1997]], "relaxed_in": "PBE+U (U = 2.8 eV on Cr)", "starting_structure": "a calculated one from the Materials Project", "before_relaxation": {"space_group": "C2/m", "cell": {"a": 6, "b": 10.383, "c": 6.29, "beta": 107.49}, "sites": [["Cr", "4g", 0, 0.1667, 0], ["Cl", "4i", 0.2135, 0, 0.2234], ["Cl", "8j", 0.2481, 0.3222, 0.2224]]}}, "values": {"volume_Å3_per_atom": 27.19, "density_g_per_cm3": 2.42, "formation_energy_eV_per_atom": -1.436, "band_gap_eV": 2.25, "least_direct_gap_eV": 2.31, "magnetic_order": "ferromagnetic", "net_spin_moment_μB_per_formula_unit": 3.0, "largest_atomic_spin_moment_μB": 2.82}, "notes_on_the_results": {"notes": ["Relaxed CrCl₃: space group C2/m, 8 atoms in the primitive cell, 27.19 Å³ per atom, 2.42 g/cm³", "Neighbours: Cr has 6 Cl at 2.38 Å [CrCl₆ octahedron, angles 84 to 94°]. Cl1 has 2 Cr at 2.38 Å (96° apart). Cl2 has 2 Cr at 2.38 Å (96° apart). The shortest Cr–Cr distance is 3.53 Å.", "The strongest bonds, judged by their lengths, form layers, and the shortest contact between those is Cl–Cl at 4.42 Å.", "Formation energy: −1.436 eV per atom, from Cr's fitted energy and Cl₂'s fitted energy.", "Magnetism: undecided, since the lowest states are too close to rank with confidence. One has opposed spins and no net moment, and the results here are for another, which is ferromagnetic, with a net moment of 3.00 μB per formula unit (μ₀M = 0.321 T). The moments within atomic spheres, whose radii are about 0.4 of each atom's shortest bond and so grow with it, are Cr 2.82, Cl1 −0.06, Cl2 −0.06 μB.", "This is the lowest state found from 19 collinear starts. On the structure relaxed from parallel spins, rougher runs with fewer k-points give the states these energies in meV per Cr, by the share of Cr–Cr pairs that are opposed: parallel, 0; none at 3.53 Å, all at 6.98 Å and 2/5 at 7.06 Å, 0.0; 1/3 at 3.53 Å, none at 6.98 Å and 4/5 at 7.06 Å, +7.9; 1/3 at 3.53 Å, all at 6.98 Å and 4/5 at 7.06 Å, +7.9; all at 3.53 Å, none at 6.98 Å and all at 7.06 Å, +19.7. With the full k-points, and relaxed only where that promised a gain, the best other state lies within 0.1 meV per Cr of it. The gap depends on the order: in PBE+U and on the same k-points, the other state, with opposed spins and no net moment, has a gap that is 0.08 eV wider. The list leaves out further states, from +7.9 up.", "Occupations of the d shells' natural orbitals, out of 1 for each spin, with U = 2.8 eV on Cr: Cr, majority 0.99 × 3, 0.41 × 2 and minority 0.24 × 2, 0.07 × 2, 0.06.", "Band gap (PBE+U): 2.25 eV, indirect, from the zone-boundary point k = (0, 1, 0) to a point near k = (0.17, 1, 0.33). Both edges belong to the majority spin. The least direct gap within one spin is 2.31 eV, at a point near k = (0.06, 1, 0.34). Here k is in the reciprocal axes of the conventional cell."]}, "run_times": {"this_calculation": ["PBE+U single point, 26 runs (spin-polarised): from 4 s (8 atoms, 30 k-points, light settings) to 25 s (32 atoms, 12 k-points, light settings) on 4 vCPUs (AMD EPYC), summing to 3.5 min.", "PBE+U relaxation (8 atoms, 48 k-points, spin-polarised, 9 steps): 11 s on 4 vCPUs (AMD EPYC).", "PBE+U relaxation, 5 runs (spin-polarised): from 5 s (16 atoms, 32 k-points, 2 steps) to 29 s (8 atoms, 180 k-points, 2 steps) on 16 vCPUs, summing to 74 s.", "PBE+U single point (8 atoms, 30 k-points, light settings): 3 s on 4 vCPUs (AMD EPYC).", "PBE+U single point with band energies, 2 runs (8 atoms, 192 k-points, spin-polarised): 9 s (bands at 98 k-points) and 9 s (bands at 54 k-points) on 16 vCPUs (AMD EPYC).", "PBE+U single point with band energies (8 atoms, 192 k-points, bands at 11 k-points, spin-polarised): 11 s on 4 vCPUs (AMD EPYC).", "Together these used 40 vCPU-minutes."]}}